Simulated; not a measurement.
{"formula": "C14H22CoN4O12", "space_group": "P-1", "property": "Bader charges", "method": {"name": "r²SCAN+rVV10, with Bader's analysis of the density", "program": "our DFT code", "known_error": "In our tests on over 100 crystals, our DFT code's and VASP's mean charges of an element differed by 0.01 e in the median, and by about 0.3 e at most, in perchlorates, where our DFT code's match a calculation with all the electrons."}, "notes": ["Sites are numbered by element in the order of the structure's list, and are given only where an element's atoms differ by 0.05 e or more.", "A Bader charge is not an oxidation state: in a salt it's usually smaller, and in an alloy it also counts how the atoms share the space.", "Our own script averages the atoms' charges, and gives any maximum of the density on a bond between two like atoms of a non-metal or metalloid to those atoms.", "The remaining notes are on the crystal's structure and ground state.", "Without a U, the gap in r²SCAN+rVV10 of a compound with moments on an open d shell can be several times too narrow.", "r²SCAN+rVV10 can choose the wrong magnetic order, or give one to a crystal that really has none."], "caution": "The crystal's structure or ground state is in some doubt; see the notes after the results.", "structure": {"cell": {"a": 6.802, "b": 8.727, "c": 9.071, "alpha": 65.7, "beta": 87.14, "gamma": 72.75}, "sites": [["N", "2i", 0.1317, 0.8458, 0.874], ["N", "2i", 0.2734, 0.7005, 0.7276], ["H", "2i", 0.0298, 0.123, 0.5717], ["H", "2i", 0.2106, 0.0064, 0.4792], ["H", "2i", 0.2087, 0.6773, 0.3752], ["H", "2i", 0.2376, 0.3733, 0.1679], ["H", "2i", 0.3199, 0.0831, 0.079], ["H", "2i", 0.3142, 0.6761, 0.6255], ["H", "2i", 0.311, 0.1401, 0.7229], ["H", "2i", 0.3385, 0.2311, 0.5123], ["H", "2i", 0.4012, 0.8777, 0.1066], ["H", "2i", 0.4443, 0.6342, 0.3884], ["H", "2i", 0.4992, 0.017, 0.6395], ["Co", "1a", 0, 0, 0], ["C", "2i", 0.1293, 0.6156, 0.1376], ["C", "2i", 0.1765, 0.669, 0.9687], ["C", "2i", 0.1843, 0.0304, 0.5887], ["C", "2i", 0.1915, 0.8618, 0.7282], ["C", "2i", 0.2666, 0.5754, 0.8786], ["C", "2i", 0.3439, 0.1094, 0.6177], ["C", "2i", 0.3512, 0.3845, 0.924], ["O", "2i", 0.0499, 0.7326, 0.1861], ["O", "2i", 0.1716, 0.4492, 0.2333], ["O", "2i", 0.2845, 0.9877, 0.0667], ["O", "2i", 0.3285, 0.283, 0.069], ["O", "2i", 0.3239, 0.6572, 0.447], ["O", "2i", 0.4406, 0.3331, 0.8221]], "relaxed_in": "r²SCAN+rVV10", "starting_structure": "a measured one from the Crystallography Open Database"}, "values": {"mean_charges_e": {"N": -1.32, "H": 0.36, "Co": 1.43, "C": 0.78, "O": -1.25}, "charges_of_unlike_sites_e": {"N1": -1.3, "N2": -1.35, "H1": 0.05, "H2": 0.03, "H3": 0.62, "H4": 0.66, "H5": 0.65, "H6": 0.57, "H7": 0.06, "H8": 0.04, "H9": 0.65, "H10": 0.63, "H11": 0.01, "C1": 1.68, "C2": 0.46, "C3": 0.06, "C4": 1.09, "C5": 0.44, "C6": -0.01, "C7": 1.77}, "mean_basin_volumes_Å3": {"N": 13.7, "H": 3.9, "Co": 9.5, "C": 7.3, "O": 16.8}}, "ground_state": {"method": "r²SCAN+rVV10", "program": "our DFT code", "energy_above_hull_meV_per_atom": 113, "magnetic_order": "ferromagnetic", "kind_of_order_is_decided_in_this_method": false}, "notes_on_the_results": {"notes": ["The basins leave out 3% of the cell, where the density is under 0.001 electrons per bohr³.", "The remaining notes are on the crystal's structure and ground state.", "Its volume ends 8% smaller than in the measured structure from which it began. The calculation leaves out thermal and zero-point expansion.", "The magnetic order is undecided, since the lowest states are too close to rank with confidence."]}, "run_times": {"this_property": ["Our DFT code, r²SCAN+rVV10 single point with Bader charges (53 atoms, 96 k-points, spin-polarised): 2.6 min on 16 vCPUs (AMD EPYC)."]}}